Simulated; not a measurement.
{"formula": "MnTa2O6", "space_group": "P4_2/mnm", "property": "a calculation that gave no result", "of": {"calculation": "magnetocrystalline anisotropy", "settings": {"functional": "r2SCAN", "self-consistent": false}}, "method": {"name": "magnetocrystalline anisotropy, for the crystal as relaxed in r²SCAN+U (U = 1.7 eV on Mn)", "program": "dft"}, "notes": ["The remaining notes are on the crystal's structure and ground state.", "In our tests on oxides of divalent Mn or Ni, the gap in r²SCAN with a U was mostly too narrow, by up to 1.8 eV.", "r²SCAN+U can choose the wrong magnetic order, or give one to a crystal that really has none."], "structure": {"cell": {"a": 4.78, "c": 9.316}, "sites": [["Mn", "2a", 0, 0, 0], ["Ta", "4e", 0, 0, 0.3324], ["O", "4f", 0.315, 0.315, 0], ["O", "8j", 0.2929, 0.2929, 0.3182]], "relaxed_in": "r²SCAN+U (U = 1.7 eV on Mn)", "starting_structure": "a guess, made by putting other elements into another crystal's structure, and relaxing or resizing it with learned potentials"}, "ground_state": {"method": "r²SCAN+U", "program": "dft", "energy_above_hull_meV_per_atom": 10, "magnetic_order": "antiferromagnetic"}, "notes_on_the_results": {"notes": ["The anisotropy is not settled, since the spins' response to spin–orbit coupling comes out unstable. An unstable response may be the method's fault, or the calculated collinear order may be no minimum.", "The remaining notes are on the crystal's structure and ground state.", "The crystal's relaxation began in space group P2_1/c with 18 atoms in the primitive cell, and ended within 0.03 Å of the higher symmetry of space group P4_2/mnm.", "The crystal lies 10 meV per atom above another structure of this formula, a measured one (COD 8103683) in space group Pbcn."]}, "run_times": {"this_calculation": ["r²SCAN single point with force-theorem magnetic anisotropy, stopped by an error, 3 runs (36 atoms, 45 k-points, spin-polarised): 96 s to 3.1 min each on 16 vCPUs (AMD EPYC), summing to 6.4 min."]}}